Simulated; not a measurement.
{"formula": "P2O5", "space_group": "Pnma", "property": "phonon spectrum", "method": {"name": "harmonic phonons by finite displacements in r²SCAN+rVV10", "program": "The DFT code for the forces and phonopy 4.13 for the interpolation, with our own scripts for the force constants and sums", "known_error": "In our tests of r²SCAN on insulators without moments, the highest optical frequency at Γ, without any longitudinal shift, was typically 1.3% from the measured one (91 crystals) and the entropy at 298 K 1.2% (62), with nine in ten within about 6 and 4%, but one soft polar mode was 30% too low."}, "notes": ["The force constants are from frozen waves at 8 distinct wavevectors, on a superlattice that is at least 9 Å across.", "The LO–TO splitting is from Born charges and ε∞ found by perturbation theory with r²SCAN.", "The optical frequencies at Γ are without the shift of the longitudinal modes.", "The sums over the modes are given whether or not the crystal survives to each temperature, and leave out anharmonicity and thermal expansion.", "An instability between the calculated wavevectors could be missed, as could a weak one to a uniform strain.", "The Debye temperature is that of a Debye spectrum with the same mean frequency, and can lie far from the usual one, which rests on the sound waves.", "The dispersion's lines are in the reciprocal axes of the conventional cell, and run from Γ up to the wave that doubles the primitive cell. A point with * is interpolated, which is least sure for the lowest branches, and can make a real mode imaginary. At ζ = 0 the longitudinal modes have their shift for that direction. On a superlattice under 10 Å across, a low mode with * can be off by half or more, as one was in our test of HfVGe.", "Wavevectors q are in the reciprocal axes of the conventional cell.", "The remaining notes are on the crystal's structure and ground state.", "The gap in r²SCAN+rVV10 is typically 20 to 30% too narrow, by our tests."], "caution": "Some of these results are doubtful; see the notes after them.", "values": {"has_imaginary_modes": false, "highest_frequency_cm-1": 1415, "optical_frequencies_at_gamma_cm-1": [63, 94, 114, 127, 128, 130, 135, 148, 158, 171, 172, 178, 179, 181, 201, 208, 219, 227, 238, 258, 283, 286, 299, 301, 308, 312, 319, 322, 325, 380, 390, 399, 405, 407, 418, 424, 443, 446, 454, 457, 458, 490, 492, 492, 499, 514, 516, 523, 554, 616, 618, 642, 652, 750, 760, 785, 793, 795, 797, 797, 802, 958, 958, 958, 959, 976, 976, 1117, 1130, 1150, 1151, 1170, 1174, 1302, 1320, 1324, 1359, 1369, 1375, 1383, 1403], "highest_longitudinal_frequency_at_gamma_cm-1": 1415, "frequencies_at_zone_boundary_cm-1": {"q = (1/2, 0, 0)": [47, 47, 63, 63, 86, 86, 120, 120, 138, 138, 153, 153, 169, 169, 177, 177, 191, 191, 215, 215, 238, 238, 265, 265, 297, 297, 301, 301, 310, 310, 329, 329, 388, 388, 403, 403, 406, 406, 443, 443, 444, 444, 463, 463, 490, 490, 496, 496, 517, 517, 550, 550, 617, 617, 655, 655, 757, 757, 792, 792, 794, 794, 799, 799, 958, 958, 959, 959, 976, 976, 1143, 1143, 1151, 1151, 1173, 1173, 1322, 1322, 1348, 1348, 1376, 1376, 1410, 1410], "q = (0, 0, 1/2)": [65, 65, 91, 91, 112, 112, 120, 120, 145, 145, 155, 155, 160, 160, 165, 165, 204, 204, 231, 231, 238, 238, 248, 248, 270, 270, 285, 285, 301, 301, 337, 337, 411, 411, 418, 418, 428, 428, 437, 437, 452, 452, 458, 458, 493, 493, 494, 494, 495, 495, 542, 542, 639, 639, 649, 649, 768, 768, 784, 784, 795, 795, 798, 798, 958, 958, 959, 959, 1044, 1044, 1129, 1129, 1161, 1161, 1166, 1166, 1312, 1312, 1336, 1336, 1378, 1378, 1403, 1403], "q = (0, 1/2, 1/2)": [78, 78, 111, 111, 115, 115, 136, 136, 167, 167, 169, 169, 181, 181, 207, 207, 244, 244, 254, 254, 268, 268, 276, 276, 320, 320, 332, 332, 351, 351, 368, 368, 369, 369, 374, 374, 379, 379, 395, 395, 457, 457, 471, 471, 482, 482, 498, 498, 525, 525, 534, 534, 666, 666, 671, 671, 723, 723, 724, 724, 794, 794, 798, 798, 970, 970, 970, 970, 1123, 1123, 1124, 1124, 1178, 1178, 1186, 1186, 1307, 1307, 1314, 1314, 1370, 1370, 1382, 1382], "q = (1/2, 0, 1/2)": [79, 79, 89, 89, 109, 109, 112, 112, 149, 149, 156, 156, 157, 157, 169, 169, 206, 206, 226, 226, 238, 238, 246, 246, 269, 269, 288, 288, 307, 307, 330, 330, 414, 414, 415, 415, 428, 428, 437, 437, 452, 452, 454, 454, 491, 491, 495, 495, 497, 497, 542, 542, 638, 638, 648, 648, 772, 772, 782, 782, 796, 796, 797, 797, 958, 958, 959, 959, 1052, 1052, 1099, 1099, 1163, 1163, 1165, 1165, 1327, 1327, 1328, 1328, 1380, 1380, 1406, 1406], "q = (0, 1/2, 0)": [97, 97, 108, 108, 143, 143, 145, 145, 151, 151, 156, 156, 202, 202, 210, 210, 220, 220, 231, 231, 255, 255, 272, 272, 337, 337, 348, 348, 361, 361, 364, 364, 367, 367, 372, 372, 377, 377, 393, 393, 458, 458, 461, 461, 479, 479, 496, 496, 537, 537, 551, 551, 663, 663, 663, 663, 715, 715, 724, 724, 798, 798, 799, 799, 970, 970, 970, 970, 1114, 1114, 1158, 1158, 1167, 1167, 1180, 1180, 1302, 1302, 1321, 1321, 1367, 1367, 1378, 1378], "q = (1/2, 1/2, 1/2)": [103, 103, 103, 103, 118, 118, 118, 118, 169, 169, 169, 169, 192, 192, 192, 192, 252, 252, 252, 252, 270, 270, 270, 270, 326, 326, 326, 326, 360, 360, 360, 360, 371, 371, 371, 371, 386, 386, 386, 386, 465, 465, 465, 465, 490, 490, 490, 490, 529, 529, 529, 529, 668, 668, 668, 668, 724, 724, 724, 724, 796, 796, 796, 796, 970, 970, 970, 970, 1125, 1125, 1125, 1125, 1178, 1178, 1178, 1178, 1311, 1311, 1311, 1311, 1377, 1377, 1377, 1377], "q = (1/2, 1/2, 0)": [110, 110, 110, 110, 142, 142, 142, 142, 149, 149, 149, 149, 204, 204, 204, 204, 225, 225, 225, 225, 266, 266, 266, 266, 342, 342, 342, 342, 364, 364, 364, 364, 369, 369, 369, 369, 384, 384, 384, 384, 460, 460, 460, 460, 487, 487, 487, 487, 543, 543, 543, 543, 663, 663, 663, 663, 721, 721, 721, 721, 798, 798, 798, 798, 970, 970, 970, 970, 1133, 1133, 1133, 1133, 1172, 1172, 1172, 1172, 1314, 1314, 1314, 1314, 1373, 1373, 1373, 1373]}, "dispersion_cm-1": {"(ζ, 0, 0)": {"ζ = 0": [0, 0, 0, 63, 94, 114, 127, 128, 130, 135, 148, 158, 172, 173, 178, 179, 181, 201, 208, 219, 227, 238, 258, 283, 286, 300, 301, 308, 312, 319, 322, 325, 380, 390, 399, 405, 408, 418, 424, 443, 446, 454, 458, 468, 490, 492, 492, 499, 514, 523, 544, 554, 616, 618, 652, 657, 753, 760, 785, 793, 795, 797, 797, 802, 958, 958, 958, 959, 976, 976, 1130, 1150, 1151, 1159, 1172, 1174, 1320, 1324, 1339, 1359, 1369, 1383, 1403, 1415], "ζ = 1/4*": [26, 33, 43, 62, 85, 114, 116, 126, 136, 136, 149, 157, 171, 171, 176, 178, 184, 203, 206, 224, 225, 247, 252, 280, 288, 300, 301, 305, 311, 314, 326, 329, 383, 390, 400, 405, 407, 411, 433, 443, 445, 452, 460, 467, 489, 491, 494, 498, 514, 521, 547, 553, 617, 617, 653, 656, 754, 759, 787, 793, 794, 796, 797, 801, 958, 958, 958, 959, 976, 976, 1133, 1150, 1151, 1155, 1172, 1174, 1321, 1324, 1342, 1356, 1371, 1381, 1405, 1414], "ζ = 1/2": [47, 47, 63, 63, 86, 86, 120, 120, 138, 138, 153, 153, 169, 169, 177, 177, 191, 191, 215, 215, 238, 238, 265, 265, 297, 297, 301, 301, 310, 310, 329, 329, 388, 388, 403, 403, 406, 406, 443, 443, 444, 444, 463, 463, 490, 490, 496, 496, 517, 517, 550, 550, 617, 617, 655, 655, 757, 757, 792, 792, 794, 794, 799, 799, 958, 958, 959, 959, 976, 976, 1143, 1143, 1151, 1151, 1173, 1173, 1322, 1322, 1348, 1348, 1376, 1376, 1410, 1410]}, "(0, ζ, 0)": {"ζ = 0": [0, 0, 0, 63, 94, 114, 127, 128, 130, 135, 151, 158, 171, 172, 178, 179, 181, 201, 208, 219, 233, 238, 258, 283, 286, 299, 301, 308, 312, 322, 322, 325, 380, 390, 399, 405, 407, 424, 443, 446, 454, 457, 458, 486, 490, 492, 499, 514, 516, 523, 536, 554, 616, 618, 642, 652, 750, 760, 785, 793, 795, 797, 797, 802, 958, 958, 959, 976, 976, 1117, 1130, 1150, 1151, 1170, 1174, 1180, 1302, 1320, 1324, 1359, 1369, 1375, 1383, 1403], "ζ = 1/4*": [56, 76, 90, 112, 118, 123, 127, 139, 160, 164, 167, 169, 187, 194, 201, 208, 212, 220, 228, 236, 236, 251, 255, 260, 278, 281, 292, 299, 339, 340, 344, 350, 381, 382, 382, 389, 419, 425, 430, 431, 439, 440, 463, 478, 486, 495, 507, 509, 524, 528, 531, 549, 628, 629, 653, 656, 722, 731, 771, 777, 789, 793, 807, 811, 965, 966, 971, 974, 1021, 1132, 1143, 1160, 1161, 1166, 1173, 1179, 1301, 1313, 1317, 1345, 1367, 1372, 1379, 1391], "ζ = 1/2": [97, 97, 108, 108, 143, 143, 145, 145, 151, 151, 156, 156, 202, 202, 210, 210, 220, 220, 231, 231, 255, 255, 272, 272, 337, 337, 348, 348, 361, 361, 364, 364, 367, 367, 372, 372, 377, 377, 393, 393, 458, 458, 461, 461, 479, 479, 496, 496, 537, 537, 551, 551, 663, 663, 663, 663, 715, 715, 724, 724, 798, 798, 799, 799, 970, 970, 970, 970, 1114, 1114, 1158, 1158, 1167, 1167, 1180, 1180, 1302, 1302, 1321, 1321, 1367, 1367, 1378, 1378]}, "(0, 0, ζ)": {"ζ = 0": [0, 0, 0, 63, 94, 114, 127, 128, 131, 135, 148, 158, 171, 172, 178, 179, 181, 201, 209, 219, 227, 238, 258, 286, 287, 299, 301, 308, 312, 319, 322, 325, 390, 399, 405, 406, 407, 418, 424, 443, 446, 454, 457, 482, 490, 492, 492, 499, 516, 523, 529, 554, 618, 642, 646, 652, 750, 760, 785, 793, 795, 797, 801, 802, 958, 958, 958, 959, 976, 1117, 1123, 1130, 1150, 1152, 1170, 1174, 1302, 1320, 1324, 1361, 1369, 1375, 1403, 1404], "ζ = 1/4*": [35, 51, 58, 100, 101, 110, 124, 125, 125, 136, 149, 158, 162, 170, 173, 175, 185, 212, 215, 220, 236, 243, 255, 271, 276, 281, 289, 299, 307, 308, 332, 332, 399, 407, 413, 416, 416, 427, 427, 436, 449, 451, 455, 474, 492, 492, 493, 498, 507, 507, 535, 550, 626, 644, 648, 649, 755, 769, 780, 793, 795, 796, 796, 801, 958, 958, 958, 959, 998, 1090, 1124, 1134, 1153, 1157, 1168, 1173, 1305, 1318, 1327, 1351, 1374, 1377, 1402, 1403], "ζ = 1/2": [65, 65, 91, 91, 112, 112, 120, 120, 145, 145, 155, 155, 160, 160, 165, 165, 204, 204, 231, 231, 238, 238, 248, 248, 270, 270, 285, 285, 301, 301, 337, 337, 411, 411, 418, 418, 428, 428, 437, 437, 452, 452, 458, 458, 493, 493, 494, 494, 495, 495, 542, 542, 639, 639, 649, 649, 768, 768, 784, 784, 795, 795, 798, 798, 958, 958, 959, 959, 1044, 1044, 1129, 1129, 1161, 1161, 1166, 1166, 1312, 1312, 1336, 1336, 1378, 1378, 1403, 1403]}}, "density_of_states": {"bin_width_cm-1": 100, "percent_of_modes": [3, 15, 13, 11, 14, 5, 5, 7, 2, 5, 1, 8, 0, 9, 1]}, "mean_frequency_cm-1": 576, "mean_frequency_by_element_cm-1": {"P": 635, "O": 553}, "debye_temperature_of_the_mean_frequency_K": 1106, "widest_gap_cm-1": 147, "branch_groups": [{"branches": 52, "range_cm-1": [0, 554], "kinetic_energy_percent": {"O": 77, "P": 23}}, {"branches": 4, "range_cm-1": [616, 672], "kinetic_energy_percent": {"O": 61, "P": 39}}, {"branches": 8, "range_cm-1": [703, 811], "kinetic_energy_percent": {"P": 70, "O": 30}}, {"branches": 12, "range_cm-1": [958, 1186], "kinetic_energy_percent": {"O": 85, "P": 15}}, {"branches": 8, "range_cm-1": [1300, 1415], "kinetic_energy_percent": {"O": 59, "P": 41}}], "zero_point_energy_meV_per_atom": 107.2, "vibrational_free_energy_meV_per_atom": {"50 K": 107, "100 K": 106, "200 K": 100, "298 K": 89, "600 K": 25, "1000 K": -108}, "vibrational_entropy_J_per_K_mol_atoms": {"50 K": 0.7, "100 K": 3.0, "200 K": 8.6, "298 K": 13.7, "600 K": 26.2, "1000 K": 37.4}, "isochoric_heat_capacity_J_per_K_mol_atoms": {"50 K": 1.7, "100 K": 5.3, "200 K": 11.0, "298 K": 14.7, "600 K": 20.6, "1000 K": 23.1}, "isochoric_specific_heat_at_298_K_J_per_g_K": 0.727, "mean_on_site_force_constant_N_per_m": {"P": 1021, "O": 434}, "rms_displacement_along_one_axis_at_298_K_Å": {"P": 0.073, "O": 0.095}, "rms_displacement_along_one_axis_at_0_K_Å": {"P": 0.041, "O": 0.058}, "rms_displacement_by_axis_at_298_K_Å": {"P": {"a": 0.08, "b": 0.063, "c": 0.073}, "O": {"a": 0.099, "b": 0.091, "c": 0.096}}}, "measured": ["Measured on P2O5 (amorphous): Debye temperature 307 K (from elastic constants).", "Measured on P4O10 (phase not stated): heat capacity 211.5 J/(mol K) (298 K).", "Measured on P4O10 (hexagonal, R3c): heat capacity 211.71 J/(mol K) (298.15 K).", "Measured on P4O10 (hexagonal, R3c): standard entropy 231 J/(mol K), or 16.5 J/(K·mol of atoms) (298 K).", "Measured on P4O10 (hexagonal, R3c): standard entropy 228.86 J/(mol K), or 16.347 J/(K·mol of atoms) (298.15 K).", "Measured on P4O10 (phase not stated): standard entropy 228.9 J/(mol K), or 16.35 J/(K·mol of atoms) (298 K)."], "structure": {"cell": {"a": 9.1, "b": 4.899, "c": 7.108}, "sites": [["P", "4c", 0.0943, 0.25, 0.1581], ["P", "4c", 0.2619, 0.25, 0.7972], ["O", "4c", 0.1425, 0.25, 0.6635], ["O", "4c", 0.2257, 0.25, 0.0146], ["O", "4c", 0.4443, 0.25, 0.4133], ["O", "8d", 0.1299, 0.0017, 0.2905]], "relaxed_in": "r²SCAN+rVV10", "starting_structure": "a measured one from the Crystallography Open Database"}, "ground_state": {"method": "r²SCAN+rVV10", "program": "dft", "energy_above_hull_meV_per_atom": 0, "magnetic_order": "none"}, "notes_on_the_results": {"notes": ["The zone's boundary is listed only where a wave doubles the cell. The softest mode there has 55% of its kinetic energy on O and 45% on P, and moves the atoms mostly along c.", "The displacements are rough, since they rest on long waves that slide layers, chains or molecules past one another."]}, "run_times": {"this_property": ["r²SCAN+rVV10 single point (28 atoms, 32 k-points): 15 s on 4 vCPUs (AMD EPYC).", "r²SCAN+rVV10 single point, 109 runs: from 5 s (28 atoms, 32 k-points) to 26 s (56 atoms, 16 k-points) on 16 vCPUs (AMD EPYC), summing to 27 min.", "r²SCAN DFPT permittivity and Born charges with their ground state (28 atoms, 36 k-points, further k-points of its own for the field's response): 15 s on 16 vCPUs (AMD EPYC).", "phonopy, phonon spectrum and thermal properties from given force constants (28 atoms): 7 s on 4 vCPUs (AMD EPYC).", "phonopy, phonon density of states from given force constants (28 atoms): 3 s on 4 vCPUs (AMD EPYC).", "phonopy, phonon dispersion from given force constants (28 atoms): 2 s on 4 vCPUs (AMD EPYC).", "Together these used 7.3 vCPU-hours."]}}